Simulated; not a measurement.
{"formula": "Sr3Cr2O8", "space_group": "P1", "property": "band gap", "method": {"name": "HSE06, without phonons or spin–orbit coupling", "program": "dft", "known_error": "In our tests on 44 magnetic insulators of 3d metals, HSE06 missed the measured gap, mostly an edge of absorption, by 0.7 eV on average, and was usually too wide."}, "notes": ["The least direct gap is taken within one spin.", "HSE06's band edges were sought on its k-mesh, at points where the ground state's bands lie at or near their edges, and where its own levels pointed to a narrower gap. So a place that symmetry doesn't fix is usually taken from those bands, and is only rough.", "HSE06 can hold up moments and open a false gap in a compound that is really a metal, as many with one d electron or a mixed valence are.", "Coordinates of k are in the reciprocal axes of the conventional cell.", "The remaining notes are on the crystal's structure and ground state.", "r²SCAN+U can choose the wrong magnetic order, or give one to a crystal that really has none."], "values": {"band_gap_eV": 2.27, "gap_type": "indirect", "valence_top_at": "zone-boundary point k = (0.5, 0, 0)", "conduction_bottom_at": "near k = (0.26, 0.33, 0.69)", "least_direct_gap_eV": 2.34, "least_direct_gap_at": "zone-boundary point k = (0.5, 0, 0)", "sizes_of_the_largest_moments_within_atomic_spheres_μB": {"Cr": 0.77}}, "structure": {"cell": {"a": 5.562, "b": 5.563, "c": 7.449, "alpha": 67.98, "beta": 68.14, "gamma": 59.99}, "sites": [["Sr", "1a", 0, 0, 0], ["Sr", "1a", 0.168, 0.2017, 0.3907], ["Sr", "1a", 0.7625, 0.7949, 0.6095], ["Cr", "1a", 0.3717, 0.4036, 0.7832], ["Cr", "1a", 0.5597, 0.5928, 0.217], ["O", "1a", 0.2244, 0.7652, 0.6968], ["O", "1a", 0.2008, 0.715, 0.3129], ["O", "1a", 0.2476, 0.3165, 0.0303], ["O", "1a", 0.2572, 0.2562, 0.6866], ["O", "1a", 0.5976, 0.6768, 0.9698], ["O", "1a", 0.693, 0.7402, 0.2971], ["O", "1a", 0.7315, 0.2824, 0.7018], ["O", "1a", 0.712, 0.2322, 0.3054]], "relaxed_in": "r²SCAN+U (U = 1 eV on Cr)", "starting_structure": "a calculated one from the Alexandria database"}, "ground_state": {"method": "r²SCAN+U", "program": "dft", "energy_above_hull_meV_per_atom": 0, "band_gap_eV": 0.49, "magnetic_order": "ferromagnetic"}, "notes_on_the_results": {"notes": ["Both edges belong to the majority spin."]}, "run_times": {"this_property": ["HSE06 single point with band energies (13 atoms, 48 k-points, bands at 8 k-points, spin-polarised): 73 s on 16 vCPUs (AMD EPYC)."]}}